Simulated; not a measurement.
{"material": "amorphous Zn₃₇Sn₃₆In₂₇ oxide", "family": "amorphous oxide semiconductors", "design": {"base": "In", "second": "Sn", "second_percent": 36, "third": "Zn", "third_percent": 37, "fourth": null, "fourth_percent": 0}, "nominal_atomic_percent": {"In": 10.82, "O": 59.92, "Sn": 14.43, "Zn": 14.83}, "method": "One cell of this glass, which learned potentials quenched from the melt and DFT then relaxed. One cell's values scatter about the glass's. Springs kept the hot anions from pairing. So fast a quench leaves more disorder than a real glass has, and the composition may really crystallise or unmix. VASP then calculated the cells in r²SCAN+rVV10 at one k-point, without spin. A cell counts as relaxed if no force is over 0.15 eV/Å. A learned potential proposes how the ions follow a strain or a field, and directions in which it slides are pinned. That can leave one cell's modulus a fifth too high. The moduli are Voigt's averages, an upper bound. Neighbours are counted within 1.32 times the cation's usual distance to its three nearest anions, and their means are over the cations. The mean bond length averages each kind of bond's median. The formation energy is from the elements' crystals and molecules, whose runs had their own cutoff and k-meshes, with no correction. The electrons' responses are plain r²SCAN's. ε∞ is from our DFT code, by perturbation theory on a 3×3×3 mesh, with the cells as VASP had relaxed them. The ions' part of κ is VASP's, with Born charges from a finite field at one k-point. The spectrum is VASP's, of independent electrons on a 3×3×3 mesh, with the empty bands raised by HSE06's shift. Tauc's line is fitted where α is 30,000 to 200,000 per cm, and no gap is given where it ends well below the cells' lowest transitions. The index is at 633 nm, from our DFT code's ε∞, with that spectrum's dispersion.", "check_against_measurements": {"summary": "Against measurements on dense films and bulk glasses of oxides and oxynitrides, this method's mean error, and its root-mean-square error in a change, were: density 1% low and 5% (45 cases); Young's modulus 18% low and 21% (29 cases); index 1% high and 3% (34 cases); dielectric constant κ 3% low and 37% (76 cases); Tauc gap 13% low and 23% (31 cases, and 1 with no value). Over amorphous materials of all sorts, they were 1% high and 2% for 50 bond lengths, and 1% high and 13% for 53 coordination numbers. No formation energy or thermal conductivity was compared. Those cases had ε∞ from VASP's finite field at one k-point, so the index and κ with our DFT code's ε∞ haven't been compared with measurements.", "properties": {"density": {"bar": "met", "least_change_taken_as_resolved": "12%"}, "Young's modulus": {"bar": "missed, with an error in a change of 21% (23% among films), against a bar of 11% and 64% for predicting no change", "least_change_taken_as_resolved": "26%"}, "refractive index": {"bar": "missed, with an error in a change of 4.1% among films, against a bar of 3.5% and 19% for predicting no change", "least_change_taken_as_resolved": "7%"}, "dielectric constant κ": {"bar": "missed, with an error in a change of 37% (45% among films), against a bar of 15% and 90% for predicting no change", "least_change_taken_as_resolved": "57%"}, "mean bond length": {"bar": "missed, with an error in a change of 2.7% among films, against a bar of 2% and 22% for predicting no change", "least_change_taken_as_resolved": "4%"}, "mean coordination number": {"bar": "missed, with an error in a change of 13% (15% among films), against a bar of 10% and 69% for predicting no change", "least_change_taken_as_resolved": "17%"}}}, "atoms_in_the_cell": {"In": 12, "O": 60, "Sn": 14, "Zn": 14}, "density_g_per_cm3": 6.367, "youngs_modulus_gpa": 86.119, "mean_coordination": 5.175, "mean_bond_length_angstrom": 2.067, "formation_energy_ev_per_atom": -1.711, "static_dielectric_constant": 15.542, "refractive_index": 2.135, "bulk_modulus_gpa": 84.221, "shear_modulus_gpa": 32.386, "electronic_dielectric_constant": 4.307, "hse06_gap_between_levels_at_gamma_ev": 2.411, "failures": [], "structure_from_the_learned_potential": {"cubic_cell_side_angstrom": 10.934, "positions_angstrom": {"In": [[9.419, 0.337, 4.068], [7.615, 3.165, 4.148], [0.166, 3.338, 4.054], [7.761, 5.818, 7.234], [5.474, 8.671, 1.699], [0.923, 10.53, 9.179], [4.197, 4.854, 2.429], [7.642, 8.063, 10.213], [1.866, 2.418, 1.108], [3.394, 7.989, 10.1], [1.693, 7.34, 2.17], [0.435, 5.128, 7.274]], "O": [[0.273, 1.062, 10.536], [4.666, 3.715, 8.635], [10.915, 0.907, 2.495], [2.891, 0.521, 9.636], [0.776, 5.309, 4.788], [8.515, 10.835, 10.84], [10.54, 6.708, 2.497], [8.347, 1.628, 2.462], [10.304, 9.379, 7.99], [0.391, 10.499, 4.818], [5.897, 1.376, 3.568], [7.073, 9.553, 8.71], [1.92, 2.386, 4.732], [7.17, 4.406, 8.935], [3.485, 8.861, 1.046], [2.885, 1.859, 7.215], [7.818, 1.665, 8.199], [2.375, 7.867, 4.04], [9.309, 4.462, 3.589], [7.235, 8.044, 6.335], [8.726, 9.656, 2.939], [7.397, 7.871, 1.389], [1.799, 3.355, 10.178], [4.231, 9.162, 8.612], [0.708, 9.123, 1.878], [7.886, 6.708, 3.881], [1.376, 8.578, 9.781], [9.386, 2.965, 10.843], [2.503, 4.821, 6.9], [6.373, 4.265, 2.945], [3.61, 4.932, 4.511], [9.538, 5.511, 6.308], [7.489, 3.726, 6.317], [5.8, 6.343, 7.731], [1.869, 10.354, 7.233], [3.625, 2.943, 2.096], [9.725, 8.166, 5.134], [6.627, 2.038, 0.052], [7.962, 10.49, 5.505], [0.432, 3.561, 1.992], [2.657, 0.585, 1.711], [5.809, 4.819, 0.392], [5.146, 2.53, 5.915], [8.402, 5.294, 0.878], [8.692, 7.114, 8.608], [5.611, 7.413, 10.254], [10.758, 3.15, 7.709], [0.309, 5.762, 9.323], [5.342, 1.072, 8.589], [4.999, 10.193, 6.336], [9.652, 8.212, 10.81], [5.719, 10.568, 0.54], [4.092, 7.658, 5.984], [3.326, 6.076, 9.427], [2.53, 5.756, 1.254], [1.108, 7.202, 6.768], [5.859, 9.264, 3.762], [9.491, 2.19, 5.04], [5.14, 6.709, 2.479], [3.087, 10.789, 4.22]], "Sn": [[5.229, 5.5, 9.493], [7.525, 3.782, 10.815], [3.771, 0.035, 7.794], [7.771, 8.662, 4.423], [9.897, 6.269, 4.449], [10.597, 7.649, 9.175], [1.453, 10.497, 3.02], [2.548, 6.431, 5.505], [6.187, 2.796, 7.648], [9.619, 1.196, 0.914], [3.348, 3.368, 5.825], [7.0, 6.012, 2.174], [6.937, 0.426, 9.716], [5.469, 8.31, 7.283]], "Zn": [[8.462, 9.435, 7.274], [3.121, 2.618, 9.022], [3.76, 10.755, 0.303], [6.082, 0.153, 5.006], [1.712, 0.729, 5.778], [3.971, 1.406, 3.205], [1.873, 5.288, 10.417], [0.368, 8.921, 6.176], [3.996, 9.043, 4.612], [10.874, 2.84, 9.551], [6.564, 1.024, 1.785], [9.105, 2.609, 6.951], [10.089, 4.917, 1.688], [9.702, 8.464, 1.767]]}}, "structure_relaxed_by_dft": {"cubic_cell_side_angstrom": 10.863, "positions_angstrom": {"In": [[9.381, 0.363, 4.084], [7.606, 3.139, 4.086], [0.204, 3.333, 3.928], [7.718, 5.758, 7.134], [5.428, 8.621, 1.728], [0.886, 10.447, 9.163], [4.195, 4.824, 2.334], [7.593, 7.911, 10.162], [1.844, 2.35, 1.056], [3.357, 7.875, 10.075], [1.673, 7.362, 2.127], [0.442, 5.05, 7.242]], "O": [[0.284, 1.073, 10.514], [4.597, 3.689, 8.424], [0.036, 0.998, 2.533], [2.843, 0.523, 9.589], [0.825, 5.311, 4.664], [8.481, 10.755, 10.811], [10.458, 6.715, 2.434], [8.304, 1.643, 2.474], [10.217, 9.336, 7.96], [0.389, 10.452, 4.824], [5.871, 1.405, 3.532], [7.017, 9.441, 8.689], [1.932, 2.385, 4.654], [7.105, 4.309, 8.879], [3.435, 8.78, 1.078], [2.849, 1.822, 7.131], [7.796, 1.568, 8.131], [2.342, 7.852, 4.022], [9.255, 4.467, 3.496], [7.204, 8.014, 6.317], [8.656, 9.655, 2.934], [7.364, 7.858, 1.419], [1.788, 3.333, 10.086], [4.189, 9.083, 8.608], [0.67, 9.145, 1.855], [7.831, 6.68, 3.936], [1.357, 8.492, 9.744], [9.277, 2.965, 10.802], [2.483, 4.756, 6.821], [6.377, 4.215, 2.846], [3.674, 4.894, 4.474], [9.508, 5.438, 6.228], [7.431, 3.678, 6.251], [5.772, 6.284, 7.659], [1.824, 10.254, 7.213], [3.567, 2.937, 2.06], [9.691, 8.143, 5.09], [6.565, 1.979, 0.073], [7.906, 10.489, 5.51], [0.447, 3.603, 1.868], [2.671, 0.555, 1.71], [5.608, 4.683, 0.344], [5.142, 2.365, 5.874], [8.277, 5.335, 0.798], [8.637, 6.977, 8.558], [5.569, 7.294, 10.204], [10.718, 3.073, 7.667], [0.26, 5.662, 9.291], [5.296, 1.046, 8.569], [4.973, 10.122, 6.333], [9.595, 8.144, 10.718], [5.686, 10.452, 0.535], [4.065, 7.603, 5.968], [3.263, 6.009, 9.282], [2.561, 5.809, 1.2], [1.089, 7.13, 6.761], [5.821, 9.238, 3.76], [9.486, 2.222, 5.002], [5.128, 6.671, 2.502], [3.087, 10.752, 4.243]], "Sn": [[5.158, 5.418, 9.38], [7.396, 3.751, 10.793], [3.72, 0.008, 7.764], [7.716, 8.655, 4.427], [9.87, 6.255, 4.396], [10.529, 7.567, 9.078], [1.469, 10.451, 3.044], [2.544, 6.376, 5.457], [6.173, 2.721, 7.602], [9.568, 1.209, 0.943], [3.379, 3.324, 5.758], [7.001, 6.013, 2.233], [6.89, 0.375, 9.681], [5.442, 8.256, 7.273]], "Zn": [[8.395, 9.466, 7.243], [3.083, 2.604, 8.929], [3.736, 10.656, 0.288], [5.999, 0.277, 5.055], [1.661, 0.773, 5.787], [3.949, 1.422, 3.18], [1.843, 5.245, 10.366], [0.403, 8.88, 6.162], [3.982, 9.006, 4.609], [10.764, 2.884, 9.528], [6.538, 0.949, 1.796], [9.067, 2.559, 6.902], [10.005, 4.944, 1.581], [9.61, 8.478, 1.728]]}}, "run_times": ["r²SCAN response to a field in our DFT code, 4 runs (97 to 100 atoms): 27 to 35 s each on one H100."]}